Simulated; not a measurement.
{"formula": "HgZnTe2", "space_group": "P-4m2", "property": "point defect", "of": {"defect": "Nd on Hg's site"}, "method": {"name": "HSE06 supercell at one k-point, with the atoms held where r²SCAN+rVV10 left them after a search in PBEsol, and corrected for its size, with the 4f electrons of Nd held in the core, as many as Nd³⁺ has", "program": "VASP 6.6.1, with our DFT code for the band gap and the permittivities, and pydefect 0.10.1 for the correction", "known_error": "This sort of defect wasn't checked systematically, but donors' levels deeper than 0.1 eV were 0.3 eV from measured ones on average, and anion vacancies' 0.5 eV; any level at which the 4f shell of Nd gains or loses an electron is missing, and so is any charge that needs one."}, "notes": ["The 4f electrons of Nd are held in the core, so any band edge, level or trapping that they would bring is left out.", "Only the nearest neighbours are listed, so longer bonds may be left out.", "A shallow level's depth isn't the hybrid's own, since the model takes its mass and permittivity from the study in r²SCAN.", "The remaining notes are on the crystal's structure and ground state.", "The ground state's two gaps alone don't show whether spin–orbit coupling has inverted the bands.", "Without spin–orbit coupling, a narrow gap in r²SCAN+rVV10 of a compound of Sb, Te, Hg or Tl can be too wide as well as too narrow.", "With spin–orbit coupling a gap in r²SCAN+rVV10 is usually too narrow, unless the bands are inverted, so it needn't be nearer the real one than the gap without."], "caution": "Some of these results are doubtful; see the notes after them.", "structure": {"cell": {"a": 4.439, "c": 6.341}, "sites": [["Hg", "1a", 0, 0, 0], ["Zn", "1c", 0.5, 0.5, 0.5], ["Te", "2g", 0, 0.5, 0.2717]], "relaxed_in": "r²SCAN+rVV10", "starting_structure": "a calculated one from the Materials Project"}, "values": {"host_band_gap_eV": 0.97, "stable_charges": [1, 0], "transition_levels": [{"charges": "+1/0", "above_valence_band_eV": 0.97, "below_conduction_band_eV": 0.0, "kind": "shallow donor"}]}, "ground_state": {"method": "r²SCAN+rVV10", "program": "our DFT code", "energy_above_hull_meV_per_atom": 11, "magnetic_order": "none"}, "notes_on_the_results": {"notes": ["Charges from +1 to −1 were calculated, in a supercell of 48 atoms whose images lie 11.8 Å apart. There, at one mean-value k-point, away from Γ, VASP relaxed eleven defect structures with PBEsol, and then, with r²SCAN+rVV10, the best at each charge that the defect held. A relaxation stops, often at its first step in the second functional, once it is predicted to gain under 4 meV more in the first or 8 meV in the second, and that gain is counted. One that runs out of steps may have up to 50 meV left. The size correction (after Kumagai and Oba) uses a static permittivity of 14.2 to 17.1 by axis. Across a direct gap of only 0.54 eV that permittivity may be too large, and so the correction too small.", "VASP then ran HSE06 on three of the defect's structures and on the perfect cell, with the atoms held. Those are the states that were stable in r²SCAN or might become so, and the hybrid hasn't tested any other charge. The valence-band top is the perfect cell's highest level, moved by r²SCAN's step from its k-point to the true top, and the gap of 1.0 eV is HSE06's by our DFT code. These values leave out spin–orbit coupling, which narrows the ground state's gap by 0.25 eV.", "As the Fermi level rises through the gap, the defect's charge goes from +1 to 0. (+1/0) is shallow: no deeper state of its electron was found, and a hydrogen-like model with a calculated band mass of 0.075 free-electron masses binds it by under 0.01 eV. No negative state was found to be stable in the gap (though the crossing (+1/−1) lies only 0.37 eV inside the conduction band).", "Counting from the valence-band top, the study from r²SCAN+rVV10's energies, in the same gap, has (+1/0) shallow, under 0.01 eV from the conduction-band bottom by a hydrogen-like model.", "At a charge of +1, it has 4 Te at 3.00 Å, where Hg had 4 Te at 2.81 Å.", "The remaining notes are on the crystal's structure and ground state.", "Another structure of this formula, one built by analogy in space group I-42d, lies 8 meV per atom below the crystal."]}, "run_times": {"this_property": ["Our DFT code, r²SCAN single point, 2 runs (4 atoms): 7 s (72 k-points) and 8 s (294 k-points) on 4 vCPUs (AMD EPYC).", "Our DFT code, r²SCAN single point with band energies, 2 runs (4 atoms, 245 k-points): 7 s (bands at 3 k-points) and 15 s (bands at 100 k-points) on 4 vCPUs (AMD EPYC).", "Our DFT code, HSE06 single point (4 atoms, 108 k-points): 26 s on 16 vCPUs (Intel Xeon).", "Our DFT code, r²SCAN single point with band energies (4 atoms, 245 k-points, bands at 4 k-points): 8 s on 4 vCPUs (Intel Xeon).", "Our DFT code, r²SCAN DFPT Γ-point phonons, permittivity and Born charges with their ground state (4 atoms, 294 k-points, further k-points of its own for the field's response): 88 s on 16 vCPUs (Intel Xeon).", "pydefect, finite-size charge corrections, 12 runs: 2 to 4 s each on 4 vCPUs, summing to 34 s.", "Its runs, timed or not, include those on the perfect crystal, and the semilocal search for the defect's structures."]}}